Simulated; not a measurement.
{"formula": "CrTeI", "space_group": "Pmmn", "property": "relaxed structure and formation energy", "method": {"name": "r²SCAN+rVV10", "program": "dft", "known_error": "On layered crystals in our tests, it missed measured formation enthalpies by 0.08 eV per atom and volumes by 1.9% on average. Its competing phases and elements may have used any of our builds. Put on one zero, their energies agreed within 0.13 meV per atom in nine of ten, but about one magnetic run in fifty ended in another state."}, "notes": ["A learned potential took the relaxation's first steps, and DFT finished it. No distortion of lower symmetry was looked for, except any that an order of spins or orbitals brings, so the crystal may be unstable against one.", "The values with spin–orbit coupling rest on a further run, with no atom moved and the spins started along c. All the others leave it out.", "The hull is built from a list of measured and predicted phases of these elements, in the same method. Most of those were relaxed by a learned potential and then loosely by DFT, which in a few left the potential's cell as it was.", "In our tests the cohesive energies of 22 transition metals missed by 0.4 eV per atom on average, and a compound carries its elements' errors in proportion.", "The states at the Fermi level are averaged over about 0.1 eV.", "Without a U, r²SCAN+rVV10 can turn an insulating oxide or halide with moments into a metal.", "r²SCAN+rVV10 can give a metal moments that are too large, or that the real one lacks, and can choose the wrong order.", "r²SCAN's large moments on Cr made several metals' volumes over 5% too large in our tests."], "caution": "Some of these results are doubtful; see the notes after them.", "values": {"formation_energy_eV_per_atom": -0.529, "energy_above_hull_meV_per_atom": 15, "cohesive_energy_eV_per_atom": 3.1, "band_gap_eV": 0.0, "states_at_fermi_level_per_eV_per_atom": 0.15, "unenhanced_sommerfeld_coefficient_mJ_per_K2_per_mol_of_atoms": 0.36, "density_g_per_cm3": 5.64, "volume_Å3_per_atom": 30.09, "magnetic_order": "ferromagnetic", "kind_of_order_is_decided_in_this_method": false, "net_moment_μB_per_formula_unit": 3.02, "formation_energy_with_spin_orbit_eV_per_atom": -0.521, "band_gap_with_spin_orbit_eV": 0.0, "states_at_fermi_level_with_spin_orbit_per_eV_per_atom": 0.2, "dimensions_of_bonding": 2, "is_polar": false, "nearest_neighbours_Å": {"Cr–Te": 2.72, "Cr–I": 2.73}, "neighbours": {"Cr": "4 Te (2 at 2.72 and 2 at 2.76 Å) and 2 I at 2.73 Å [CrTe₄I₂ octahedron, angles 84 to 96°]", "Te": "4 Cr (2 at 2.72 and 2 at 2.76 Å)", "I": "2 Cr at 2.73 Å (92° apart)"}, "shortest_distances_of_other_pairs_Å": {"Cr–Cr": 3.92}, "lowest_mixture_of_other_formulas": [{"formula": "Cr2Te3", "space_group": "P-31c", "share_of_atoms": 0.556, "formation_energy_eV_per_atom": -0.454, "structure_is_from": "the Materials Project"}, {"formula": "CrI3", "space_group": "P3_112", "share_of_atoms": 0.444, "formation_energy_eV_per_atom": -0.644, "structure_is_from": "the Materials Project"}], "energy_above_that_mixture_meV_per_atom": 10}, "structure": {"origin_choice": 2, "cell": {"a": 3.92, "b": 5.46, "c": 8.436}, "sites": [["Cr", "2a", 0.25, 0.25, 0.1378], ["Te", "2b", 0.25, 0.75, 0.0865], ["I", "2b", 0.25, 0.75, 0.6371]], "relaxed_in": "r²SCAN+rVV10", "before_relaxation": {"source": "a calculated one, made by putting other elements into a structure from the Materials Project or the Crystallography Open Database and relaxing it with the learned potential PET-OMat", "space_group": "Pmmn", "origin_choice": 2, "cell": {"a": 3.924, "b": 5.451, "c": 9.705}, "sites": [["Cr", "2a", 0.25, 0.25, 0.1244], ["Te", "2b", 0.25, 0.75, 0.0707], ["I", "2b", 0.25, 0.75, 0.6792]]}}, "notes_on_the_results": {"notes": ["Through its 4 Te and 2 I, Cr shares edges with 6 Cr, and corners with 2 Cr (Cr–Te–Cr 162°).", "The strongest bonds, judged by their lengths, form layers, and the shortest contact between those is I–I at 4.08 Å.", "The formation energy is relative to antiferromagnetic bcc Cr, trigonal Te and solid I₂.", "The crystal lies 15 meV per atom above another structure of this formula, one from our own calculations in space group F-43m. That structure has a formation energy of −0.544 eV per atom and 29.9 Å³ per atom, and is listed with 12 atoms in its primitive cell. On its own mesh of k-points, that structure's gap is 0.9 eV in r²SCAN+rVV10 (a full calculation may find another magnetic order, and a gap that differs by about 1 eV).", "The magnetic order is undecided, since the lowest states are too close to rank with confidence.", "It has no gap, as the valence and conduction bands overlap, by at least 0.27 eV.", "With spin–orbit coupling it has no gap, as the valence and conduction bands, of both spins together, overlap by at least 0.41 eV. Without it there is none, as they overlap by at least 0.23 eV. The two overlaps come from different k-points, so a change in them needn't all be the coupling's."]}, "run_times": {"relaxation_and_ground_state": ["r²SCAN+rVV10 single point, 14 runs (spin-polarised): from 6 s (6 atoms, 48 k-points) to 49 s (24 atoms, 56 k-points, light settings) on 4 vCPUs, summing to 4.3 min.", "r²SCAN+rVV10 single point, 5 runs (12 atoms, spin-polarised, light settings): from 9 s to 14 s (both of those: 90 k-points) on 16 vCPUs, summing to 58 s.", "r²SCAN+rVV10 relaxation (6 atoms, 192 k-points, spin-polarised, 7 steps): 35 s on 4 vCPUs (AMD EPYC 9R45).", "r²SCAN+rVV10 relaxation, 2 runs (6 atoms, spin-polarised, 4 steps): 26 s (504 k-points) and 34 s (210 k-points) on 16 vCPUs.", "r²SCAN+rVV10 relaxation (12 atoms, 252 k-points, spin-polarised, 4 steps): 4 s on one H100 GPU.", "r²SCAN+rVV10 single point with band energies, 2 runs (6 atoms, 504 k-points, spin-polarised): 3 s (bands at 230 k-points) and 4 s (bands at 696 k-points) on one H100 GPU.", "r²SCAN+rVV10 single point with band energies (6 atoms, 504 k-points, bands at 22 k-points, spin-polarised): 19 s on 16 vCPUs (AMD EPYC).", "r²SCAN+rVV10 single point with band energies (6 atoms, 504 k-points, bands at 7 k-points, spin-polarised): 21 s on 4 vCPUs (Intel Xeon 6975P-C).", "r²SCAN+rVV10 single point with density of states (6 atoms, 108 k-points, 864-point k-mesh for the density of states, spin-polarised): 23 s on 16 vCPUs (Intel Xeon).", "r²SCAN+rVV10+SOC single point with density of states (6 atoms, 108 k-points, 864-point k-mesh for the density of states): 78 s on 16 vCPUs (AMD EPYC).", "r²SCAN+rVV10+SOC single point with band energies (6 atoms, 108 k-points, bands at 19 k-points): 5.9 min on 4 vCPUs (Intel Xeon Platinum 8488C).", "Together these used 1.8 vCPU-hours and 12 s of an H100."]}}